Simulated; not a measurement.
{"formula": "YPdZn", "space_group": "P-62m", "property": "orbital make-up of the electronic states", "method": {"name": "r²SCAN, with Löwdin's projections of the states", "program": "our DFT code", "known_error": "In our tests on 61 crystals, our DFT code and VASP agreed within 0.05 eV on a centre and 1 point on a share nine times in ten, but another choice of orbitals often changes a share by 10 to 60% of itself, and typically moves a centre by 0.1 eV, or by 0.3 for an early metal's d and 0.7 for a metal's p."}, "notes": ["Our DFT code projects the states on free atoms' orbitals, made orthogonal by Löwdin's method, and our own script averages over energy, so counts and shares are approximate.", "A shell's centre is the mean energy of the middle 80% of its filled states, over all its element's atoms, and its marks are the means around their 10% and 90% points. Its count includes its share of the bonds, so a formally empty shell has one too.", "In our tests against measurement (in arXiv:1505.05245 and arXiv:2007.11150), r²SCAN put the d states of Zn and Cd 1.6 to 3.2 eV too high.", "Energies are from the Fermi level, and states are counted down to −12 eV, or −17 for Y 4d and Zn 3d. A shell may have gaps between its marks, so its centre is a mean and needn't be a level. Weight in a distant band can pull a mark far out, and the centre too.", "Densities of states are of both spins, and are converged to about 5%, except beside narrow peaks and in dips. Those at the Fermi level are averaged over about 0.1 eV, so beside a steep edge they take in its tail.", "The rest of the states lies in shells that aren't named, such as most elements' outer s, or in no orbital, as between the atoms. Most metals' empty p shells aren't projected on, so their neighbours' counts and shares take in part of that weight.", "The d shell of Y is wide enough to take in part of the neighbours' states, so its weight in the filled states and at the Fermi level can be too high.", "The remaining notes are on the crystal's structure and ground state.", "A real form can lie above another if it is made at high pressure or temperature. DFT can also misrank two forms, as r²SCAN puts rutile above anatase, and hcp Co above bcc."], "caution": "The crystal's structure or ground state is in some doubt; see the notes after the results.", "structure": {"cell": {"a": 7.256, "c": 3.849}, "sites": [["Y", "3f", 0.4056, 0, 0], ["Pd", "1a", 0, 0, 0], ["Pd", "2d", "1/3", "2/3", 0.5], ["Zn", "3g", 0.7509, 0, 0.5]], "relaxed_in": "r²SCAN", "starting_structure": "a calculated one from the Materials Project"}, "values": {"filled_shells": {"Y 4d": {"electrons_per_atom": 2.2, "centre_eV": -2.36, "lower_mark_eV": -5.2, "upper_mark_eV": -0.2}, "Pd 4d": {"electrons_per_atom": 9.4, "centre_eV": -3.54, "lower_mark_eV": -4.5, "upper_mark_eV": -2.7}, "Zn 3d": {"electrons_per_atom": 10.0, "centre_eV": -7.27, "lower_mark_eV": -7.4, "upper_mark_eV": -7.1}}, "states_at_the_fermi_level_per_eV_per_atom": 0.73, "mean_states_per_eV_per_atom_in_ranges_from_the_fermi_level": {"−1.5 to 0 eV": 0.42, "−0.3 to 0 eV": 0.6, "0 to 0.3 eV": 0.67, "0 to 1.5 eV": 0.58}, "shares_at_the_fermi_level_percent": {"Y 4d": 55, "Pd 4d": 7, "the rest": 38}, "states_at_the_fermi_level_per_eV_per_atom_of_its_element": {"Y 4d": 1.2, "Pd 4d": 0.16, "Zn 3d": 0.008}}, "ground_state": {"method": "r²SCAN", "program": "our DFT code", "energy_above_hull_meV_per_atom": 13, "magnetic_order": "none"}, "notes_on_the_results": {"notes": ["Within 1.5 eV of the Fermi level the density of states, per eV and atom and averaged over about 0.1 eV, is highest (0.81) at +0.65 eV. It stays above half of that from −0.62 to +1.33 eV. Within 1.5 eV of the Fermi level it is lowest (0.18) at −1.00 eV.", "The remaining notes are on the crystal's structure and ground state.", "The crystal lies 13 meV per atom above another structure of this formula, one from the Materials Project in space group Pnma."]}, "run_times": {"this_property": ["Our DFT code, r²SCAN single point with density of states (9 atoms, 324 k-points, 2,057-point k-mesh for the density of states): 19 s on 16 vCPUs (AMD EPYC)."]}}